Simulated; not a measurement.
{"formula": "ZnInGa2", "space_group": "P2_1/m", "property": "relaxed structure and formation energy", "method": {"name": "r²SCAN", "program": "dft", "known_error": "On alloys and other crystals with few anions or none in our tests, it missed measured formation enthalpies by 0.05 eV per atom and volumes by 1.5% on average. Its competing phases and elements may have used any of our builds. Put on one zero, their energies agreed within 0.13 meV per atom in nine of ten, but about one magnetic run in fifty ended in another state."}, "notes": ["DFT took every step of the relaxation. No distortion of lower symmetry was looked for, except any that an order of spins or orbitals brings, so the crystal may be unstable against one.", "The hull is built from a list of measured and predicted phases of these elements, in the same method. Most of those were relaxed by a learned potential and then loosely by DFT, which in a few left the potential's cell as it was.", "The states at the Fermi level are averaged over about 0.1 eV.", "The formation energy is relative to hcp Zn, tetragonal In and α-Ga.", "Our list of phases has no other structure of this formula, so none was compared."], "caution": "Some of these results are doubtful; see the notes after them.", "values": {"formation_energy_eV_per_atom": 0.084, "energy_above_hull_meV_per_atom": 89, "cohesive_energy_eV_per_atom": 2.3, "band_gap_eV": 0.0, "states_at_fermi_level_per_eV_per_atom": 0.32, "unenhanced_sommerfeld_coefficient_mJ_per_K2_per_mol_of_atoms": 0.75, "density_g_per_cm3": 6.82, "volume_Å3_per_atom": 19.46, "magnetic_order": "none", "dimensions_of_bonding": 3, "is_polar": false, "nearest_neighbours_Å": {"Zn–Ga": 2.68, "Zn–In": 2.71}, "neighbours": {"Zn": "6 Ga (2 at 2.68, 2 at 2.69 and 2 at 2.89 Å) and 3 In (1 at 2.71, 1 at 2.85 and 1 at 2.86 Å)", "In": "3 Zn (1 at 2.71, 1 at 2.85 and 1 at 2.86 Å) and 8 Ga at 3.10 to 3.24 Å", "Ga": "3 Zn (1 at 2.68, 1 at 2.69 and 1 at 2.89 Å), 3 Ga (1 at 2.74, 1 at 2.91 and 1 at 2.93 Å) and 4 In at 3.10 to 3.24 Å"}, "lowest_mixture_of_other_formulas": [{"formula": "Ga", "share_of_atoms": 0.5}, {"formula": "ZnIn2", "space_group": "Fm-3m", "share_of_atoms": 0.375, "formation_energy_eV_per_atom": -0.011, "structure_is_from": "Alexandria"}, {"formula": "Zn", "share_of_atoms": 0.125}], "energy_above_that_mixture_meV_per_atom": 89}, "structure": {"cell": {"a": 4.07, "b": 8.201, "c": 4.921, "beta": 108.58}, "sites": [["Zn", "2e", 0.2549, 0.25, 0.4329], ["In", "2e", 0.9181, 0.25, 0.8617], ["Ga", "4f", 0.3351, 0.5338, 0.7164]], "relaxed_in": "r²SCAN", "before_relaxation": {"source": "a calculated one from the Alexandria database", "space_group": "P2_1/m", "cell": {"a": 4.223, "b": 7.822, "c": 5.324, "beta": 112.53}, "sites": [["Zn", "2e", 0.2099, 0.25, 0.4515], ["In", "2e", 0.9282, 0.25, 0.875], ["Ga", "4f", 0.3759, 0.5486, 0.7254]]}}, "notes_on_the_results": {"notes": ["In a separate calculation of its elastic constants at 0 K, a strain lowered the structure's energy, so it came out mechanically unstable. These values are for it undistorted.", "No moments survive from a start with parallel spins."]}, "run_times": {"relaxation_and_ground_state": ["The learned potential PET-MAD, first guess at the structure, which DFT may not use (8 atoms): 16 s on 4 vCPUs (AMD EPYC).", "r²SCAN single point, 6 runs (8 atoms): from 11 s (210 k-points, light settings) to 18 s (210 k-points, spin-polarised, light settings) on 4 vCPUs (AMD EPYC), summing to 85 s.", "r²SCAN single point, 2 runs (8 atoms, 560 k-points): 9 to 10 s each on 16 vCPUs (AMD EPYC).", "r²SCAN relaxation, 6 runs (8 atoms): from 14 s (240 k-points, 8 steps) to 34 s (560 k-points, 12 steps) on 16 vCPUs (AMD EPYC), summing to 2.5 min.", "r²SCAN relaxation (8 atoms, 90 k-points, 5 steps): 16 s on 4 vCPUs (AMD EPYC).", "r²SCAN single point with band energies (8 atoms, 288 k-points, bands at 429 k-points): 12 s on 16 vCPUs (AMD EPYC).", "Together these used 56 vCPU-minutes."]}}